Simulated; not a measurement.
{"film": "amorphous In–Zn oxide (In:Zn = 1:3)", "defect": "one added H", "series": "Added H atoms in amorphous In–Zn oxide (In:Zn = 1:3), from site to site", "method": "Plane-wave PAW DFT in our DFT code, at the one k-point (¼, ¼, ¼) and at the film's own fixed lattice. r²SCAN found the structures, with the middle of a smooth cutoff at 330 eV in the searches and then at 540 eV. HSE06, DD-PBE0 and HISS are single points at those structures, at 510 eV. DD-PBE0 has 1/ε∞ = 0.252 of exact exchange, by the film's calculated ε∞, and HISS is a double range-separated hybrid. An even number of electrons was relaxed without spin, and then tested for a lower magnetic state in r²SCAN, but in the hybrids only at saddles with a narrow gap. \"HSE06, relaxed\" is no single point, but has each structure converged again in HSE06. At each charge DFT relaxed starting structures about the site, and for a full shell that stayed there a learned potential proposed more. The lowest form at the site was taken, which needn't be the lowest in the cell. Where hops were searched, it then settled, step by step, into any lower minimum that it reaches with its electrons kept, either over less than 0.2 eV or, if that minimum is no hop away, by a way no higher than its lowest hop. Values are for the settled form unless they say otherwise. H was searched throughout one sphere, of radius 3.5 Å about an O, so its forms lie at different places. At +1 it's a hydroxyl. At −1 it was searched as H⁻ on metal, and separately as a hydroxyl beside two electrons that metals trap within 4.2 Å of the H, and a level takes the lower of those in each method unless it says otherwise. That second search mostly began by drawing two metals together as the O between them made way. It had no learned potential, hops or settling, so how fast its form arises is unknown, and charge 0 wasn't started from it. A hop moves an O or H by over 1.5 Å to another site, or changes what an H is bonded to. It keeps any trapped electrons at every minimum and saddle on its way, and in r²SCAN has a barrier back of at least 0.15 eV. Its barrier is r²SCAN's highest saddle over the start, with no zero-point energy or correction for images. Where it has several, those within 0.1 eV of that one were tested too, and some lower ones, as where its prefactor is large. Its rate adds the waiting time over any of them that lengthens the wait by a quarter or more in some method. An untested one may still be the slowest. A rate is along that one way, and counts no time in any minimum but the start. A hop's end may fall further. A single hop may be undone, so these aren't the activation energies of diffusion. Climbing-image nudged elastic bands (NEBs) ran towards the likeliest neighbouring minima. A saddle was sought at each hump, and any that converged was relaxed down both sides, until saddles, or NEBs with no hump, joined the two ends, or a few rounds had run. The lowest hops found are given, with each sort of end in turn. Rates are from harmonic transition-state theory with quantum modes and no thermal expansion, times Skodje and Truhlar's tunnelling factor for a parabolic barrier. A prefactor is one saddle's rate divided by exp(−barrier/kT), so it includes the zero-point energy, which the barrier leaves out. Every method's rate has r²SCAN's prefactor, in which any other mode within 15 cm⁻¹ of zero counts as 15. The modes are the whole cell's, at the lower cutoff. Structures and charges are r²SCAN's. In, Ga and Zn count as bonded to O within 2.65, 2.35 and 2.5 Å, and to H within 2.45, 2.2 and 2.25. A bond to O is broken or made if it passes that by 0.15 Å on both sides. Coordinates are in Å from the O, the vacant site, the H or the middle of two H.", "film's_making": "The film is modelled by 7 cubic, periodic and stoichiometric cells of 153 atoms, with no surface and no hydrogen of their own. A learned potential cooled each from a melt, at 30 K/ps from 1,900 to 700 K, at no pressure. Most compositions were cooled more slowly, but those like this one then tend to crystallise. 3 more of this film's cells were dropped for beginning to crystallise. r²SCAN relaxed the cells to zero pressure, though a cube keeps a shear stress of about 1 GPa, and aged them: it put a vacancy (neutral, and +2) or a proton at each O, or a hydride beside each metal atom, relaxed, undid that and relaxed again, and kept any form that was over 0.04 eV lower with no O–O or metal–metal bond. A wider search can still find lower ones. A sputtered or ALD film isn't made so, and its structure may differ.", "known_errors": "At 34 sites r²SCAN's search was repeated with twice the effort and another seed. Of their 50 lowest barriers, 37 stayed within 0.05 eV. The rest moved by a median of 24%, and three several-fold, mostly as the defect began in another form. At the full cutoff and with opposite finite differences, 12 hops' r²SCAN prefactors moved by 0.08 of a decade (root mean square; 20%), but the harmonic approximation itself wasn't tested. Converged again in cells eight times as large, in r²SCAN at the lower cutoff, 61 barriers moved by 0.10 eV (root mean square; 12% of their mean), and most where the defect rearranges the film widely. Nine more had saddles whose filled level lay over r²SCAN's conduction edge or within 0.3 eV of it, and at least four of those ionised. Even with their electrons kept at the defect, the nine fell by 25% on average (17% in HSE06 at those structures), and two by over 75%. At the same structures, 31 r²SCAN barriers differed in VASP by 0.05 eV (root mean square; 6%). Against the RPA at the same structures, 36 barriers of defects with H were on average 12% lower in r²SCAN, and 7 to 8% in HSE06 and DD-PBE0, while HISS's scattered by 12%. For 24 of bare vacancies, the root mean square difference was 5% in HSE06 and DD-PBE0, 10% in r²SCAN and 14% in HISS. ", "lab_check": "We found no measurement of single hops in a film, or of H⁻'s, so only H⁺'s long-range diffusion was tested. For H⁺ in crystalline In₂O₃, HSE06's diffusivity at 450 °C was 6 times the measured one, within our bar of 30 times, but its activation energy was 44% (0.21 eV) too high, which misses our bar of 25%. In amorphous InGaZnO₄, HSE06's diffusivity (a geometric mean of eight cells) was off from four measured ones by a factor of 12 (from the logarithms' root mean square), within the bar of 30, being about 12 times too low at 100 °C and 19 times too high at 400. Its activation energy was 54% (0.44 eV) over the slope through those four, which misses the bar of 25%, and the other methods' were 46 to 68% over. The search was widened after the first comparison, in which HSE06 had a factor of 14 and 61%. The four are from one study, by way of a later paper's figure, of films rich in H whose ratio we took to be 1:1:1, and don't lie on one line: deuterium's slope up to 200 °C is 0.89 eV, and H's from 300 °C is 1.29. In crystalline ZnO, where we set no bar as measured slopes disagree, HSE06's diffusivity at 300 °C was about 85 times two measured ones, which traps may lower. Models of films' anneals and transistors' drift that were built on like calculations have missed their tests against measurements.", "cell": {"atoms": "In18 Zn54 O81", "side_Å": 12.27, "film's_density_g/cm³": 6.03}, "site": "cell 2, site 122, an O that was chosen at random, apart from its cell's others", "charges": [{"charge": "+1", "start": {"hydrogen_is": "a hydroxyl", "hydrogen": [{"nearest_O_Å": 1.003, "next_O_Å": 1.65, "between_those_O_Å": 2.63, "nearest_O's_metals": "Zn at 2.03 Å (4 O), Zn at 2.04 Å (4 O), Zn at 2.09 Å (4 O)", "Bader_charge_e": 0.6}]}, "search": "39 relaxations at neighbouring places, 63 NEBs and 87 saddles", "hops": [{"hop": "the proton moves to another O", "saddles_on_the_way": 2, "at_the_highest": "a rearrangement on the way", "H_moves_Å": [1.29], "film's_change": {"furthest_move": "Zn by 1.27 Å", "move_over_0.5_Å": "2 Zn and 1 O", "bonds_broken": "2 Zn–O", "bonds_made": "3 Zn–O"}, "saddle": {"its_unstable_mode_moves_most": "Zn", "hydrogen": [{"nearest_O_Å": 0.97, "next_O_Å": 2.28, "between_those_O_Å": 3.08, "nearest_O's_metals": "Zn at 1.98 Å (4 O), Zn at 2.05 Å (4 O)", "Bader_charge_e": 0.56}], "moving_O's_metals": "Zn at 1.92 Å (4 O), In at 2.15 Å (5 O), Zn at 2.16 Å (5 O)", "atoms_within_3.5_Å_of_the_moving_O_xyz": "O 0.00 0.00 0.00; Zn -1.48 -0.84 -0.89; In 1.65 0.89 -1.04; Zn -0.44 -0.60 2.02; Zn -1.66 1.82 0.69; Zn 0.34 -2.62 0.04; O -2.16 0.30 1.74; O 1.91 2.27 0.67; O -0.64 -2.52 -1.71; O 0.35 1.46 -2.74; O -0.64 -2.59 1.75; Zn -1.58 1.70 -2.22; O 1.38 -0.97 2.76; O 2.23 -2.41 0.31; O -1.15 3.06 -0.75; O -3.04 -1.68 -0.08; O -2.24 -0.16 -2.67; O 3.48 -0.07 -0.33", "imaginary_wavenumber_cm⁻¹": 89}, "end": {"hydrogen_is": "a hydroxyl", "hydrogen": [{"nearest_O_Å": 0.967, "next_O_Å": 2.47, "between_those_O_Å": 3.28, "nearest_O's_metals": "Zn at 1.95 Å (4 O), Zn at 2.04 Å (4 O), Zn at 2.20 Å (5 O)", "Bader_charge_e": 0.57}]}, "end_over_the_start_eV": {"r²SCAN": 0.0, "HSE06": 0.02, "DD-PBE0": 0.02, "HISS": 0.01, "HSE06, relaxed": 0.03}, "barrier_eV": {"r²SCAN": 0.22, "HSE06": 0.25, "DD-PBE0": 0.25, "HISS": 0.26, "HSE06, relaxed": 0.25}, "barrier's_range_across_methods": {"eV": 0.04, "percent_of_their_mean": 18}, "zero-point_change_eV": -0.02, "other_saddles_that_slow_it": [{"over_r²SCAN's_highest_eV": {"r²SCAN": -0.02, "HSE06": -0.03, "DD-PBE0": -0.02, "HISS": -0.01}, "imaginary_wavenumber_cm⁻¹": 627, "zero-point_change_eV": -0.12, "prefactor_THz": {"100 °C": 190.0, "250 °C": 79.0, "400 °C": 49.0}}], "rates": {"100 °C": {"prefactor_THz": 37.0, "log10_of_the_rate_per_second": {"r²SCAN": 10.6, "HSE06": 10.1, "DD-PBE0": 10.2, "HISS": 10.0, "HSE06, relaxed": 10.2}, "range_in_decades": 0.6, "H's_rate_over_D's": 1.1}, "250 °C": {"prefactor_THz": 38.0, "log10_of_the_rate_per_second": {"r²SCAN": 11.4, "HSE06": 11.0, "DD-PBE0": 11.1, "HISS": 10.9, "HSE06, relaxed": 11.1}, "range_in_decades": 0.5, "H's_rate_over_D's": 1.2}, "400 °C": {"prefactor_THz": 40.0, "log10_of_the_rate_per_second": {"r²SCAN": 11.8, "HSE06": 11.5, "DD-PBE0": 11.5, "HISS": 11.4, "HSE06, relaxed": 11.6}, "range_in_decades": 0.4, "H's_rate_over_D's": 1.3}}, "notes": ["Its rates, and H's over D's (in r²SCAN), count the other saddle given too, while the barrier and the prefactor beside them are those of r²SCAN's highest alone. A height over it is from single points at both saddles, as the search left them, with spin tested only at a narrow gap. Relaxed HSE06 takes HSE06's."]}, {"hop": "the proton moves to another O", "saddles_on_the_way": 2, "H_moves_Å": [3.16], "film's_change": {"furthest_move": "O by 0.63 Å", "move_over_0.5_Å": "1 O", "bonds_broken": "1 In–O"}, "saddle": {"its_unstable_mode_moves_most": "H", "hydrogen": [{"nearest_O_Å": 1.198, "next_O_Å": 1.26, "between_those_O_Å": 2.42, "nearest_O's_metals": "Zn at 2.15 Å (4 O), In at 2.16 Å (5 O), In at 2.46 Å (6 O), In at 2.49 Å (6 O)", "Bader_charge_e": 0.59}], "atoms_within_3.5_Å_of_the_moving_H_xyz": "H 0.00 0.00 0.00; O -0.59 0.72 0.76; O 0.27 -0.66 -1.03; Zn -1.75 -0.27 -0.75; Zn 1.19 0.95 -1.84; In 1.67 1.19 1.59; Zn 0.50 -1.78 1.91; O 2.15 -0.95 1.44; O 2.55 1.20 -0.36; Zn 2.75 -0.94 -0.42; In -0.81 2.82 0.33; O -0.09 2.40 -1.72; Zn 0.62 -2.40 -1.97; O -1.32 -1.38 2.55; O -2.57 -1.94 -0.25; O -2.65 0.68 -2.15", "imaginary_wavenumber_cm⁻¹": 983}, "end": {"hydrogen_is": "a hydroxyl", "hydrogen": [{"nearest_O_Å": 0.98, "next_O_Å": 1.93, "between_those_O_Å": 2.72, "nearest_O's_metals": "Zn at 2.12 Å (4 O), In at 2.15 Å (5 O), In at 2.37 Å (6 O)", "Bader_charge_e": 0.56}]}, "end_over_the_start_eV": {"r²SCAN": 0.68, "HSE06": 0.7, "DD-PBE0": 0.7, "HISS": 0.72, "HSE06, relaxed": 0.69}, "barrier_eV": {"r²SCAN": 0.84, "HSE06": 0.88, "DD-PBE0": 0.89, "HISS": 0.98, "HSE06, relaxed": 0.88}, "barrier's_range_across_methods": {"eV": 0.14, "percent_of_their_mean": 16}, "zero-point_change_eV": -0.16, "other_saddles_that_slow_it": [{"over_r²SCAN's_highest_eV": {"r²SCAN": -0.17, "HSE06": -0.19, "DD-PBE0": -0.2, "HISS": -0.28}, "imaginary_wavenumber_cm⁻¹": 196, "zero-point_change_eV": -0.04, "prefactor_THz": {"100 °C": 89.0, "250 °C": 90.0, "400 °C": 94.0}}], "rates": {"100 °C": {"prefactor_THz": 2500.0, "log10_of_the_rate_per_second": {"r²SCAN": 4.0, "HSE06": 3.5, "DD-PBE0": 3.4, "HISS": 2.2, "HSE06, relaxed": 3.5}, "range_in_decades": 1.8, "H's_rate_over_D's": 2.6}, "250 °C": {"prefactor_THz": 930.0, "log10_of_the_rate_per_second": {"r²SCAN": 6.8, "HSE06": 6.4, "DD-PBE0": 6.4, "HISS": 5.5, "HSE06, relaxed": 6.4}, "range_in_decades": 1.2, "H's_rate_over_D's": 2.0}, "400 °C": {"prefactor_THz": 560.0, "log10_of_the_rate_per_second": {"r²SCAN": 8.3, "HSE06": 8.1, "DD-PBE0": 8.0, "HISS": 7.4, "HSE06, relaxed": 8.1}, "range_in_decades": 0.9, "H's_rate_over_D's": 1.8}}, "notes": ["Its rates, and H's over D's (in r²SCAN), count the other saddle given too, while the barrier and the prefactor beside them are those of r²SCAN's highest alone. A height over it is from single points at both saddles, as the search left them, with spin tested only at a narrow gap. Relaxed HSE06 takes HSE06's."]}, {"hop": "the proton moves to another O", "saddles_on_the_way": 2, "H_moves_Å": [3.25], "film's_change": {"furthest_move": "Zn by 1.09 Å", "move_over_0.5_Å": "1 Zn and 2 O", "bonds_broken": "1 Zn–O", "bonds_made": "4 Zn–O"}, "saddle": {"its_unstable_mode_moves_most": "H", "hydrogen": [{"nearest_O_Å": 1.216, "next_O_Å": 1.26, "between_those_O_Å": 2.46, "nearest_O's_metals": "Zn at 2.00 Å (4 O), Zn at 2.04 Å (4 O), Zn at 2.06 Å (4 O), Zn at 2.45 Å (5 O)", "Bader_charge_e": 0.59}], "atoms_within_3.5_Å_of_the_moving_H_xyz": "H 0.00 0.00 0.00; O -0.10 0.86 -0.86; O -0.04 -1.04 0.71; Zn 0.16 -0.80 -1.95; Zn 0.04 0.13 2.27; Zn -1.82 -1.55 0.06; Zn 2.27 0.84 -0.22; Zn -1.95 1.55 -0.33; O 1.72 0.90 1.66; O 2.07 -0.99 -1.16; In 1.76 -2.33 0.36; O -1.22 -2.16 -1.75; O -3.04 -0.08 -0.02; O -1.17 2.60 1.15; Zn 0.68 2.65 -1.51; O -1.84 0.39 2.79", "imaginary_wavenumber_cm⁻¹": 1019}, "end": {"hydrogen_is": "a hydroxyl", "hydrogen": [{"nearest_O_Å": 0.987, "next_O_Å": 1.85, "between_those_O_Å": 2.81, "nearest_O's_metals": "Zn at 2.02 Å (4 O), Zn at 2.04 Å (5 O), In at 2.33 Å (5 O)", "Bader_charge_e": 0.58}]}, "end_over_the_start_eV": {"r²SCAN": 0.65, "HSE06": 0.69, "DD-PBE0": 0.7, "HISS": 0.81, "HSE06, relaxed": 0.69}, "barrier_eV": {"r²SCAN": 0.91, "HSE06": 0.96, "DD-PBE0": 0.97, "HISS": 1.14, "HSE06, relaxed": 0.96}, "barrier's_range_across_methods": {"eV": 0.23, "percent_of_their_mean": 24}, "zero-point_change_eV": -0.17, "rates": {"100 °C": {"prefactor_THz": 8300.0, "log10_of_the_rate_per_second": {"r²SCAN": 3.7, "HSE06": 3.0, "DD-PBE0": 2.8, "HISS": 0.5, "HSE06, relaxed": 3.0}, "range_in_decades": 3.2, "H's_rate_over_D's": 4.1}, "250 °C": {"prefactor_THz": 2100.0, "log10_of_the_rate_per_second": {"r²SCAN": 6.6, "HSE06": 6.1, "DD-PBE0": 6.0, "HISS": 4.3, "HSE06, relaxed": 6.1}, "range_in_decades": 2.3, "H's_rate_over_D's": 2.7}, "400 °C": {"prefactor_THz": 1100.0, "log10_of_the_rate_per_second": {"r²SCAN": 8.3, "HSE06": 7.9, "DD-PBE0": 7.8, "HISS": 6.5, "HSE06, relaxed": 7.9}, "range_in_decades": 1.8, "H's_rate_over_D's": 2.2}}, "notes": ["Its prefactor is unusually large, as the modes are much softer at the saddle. The harmonic rate may be too high, or another of its saddles may limit it."]}], "notes": ["It also shifts to and from a neighbouring place, over less than 0.2 eV and with too low a barrier back to count as a hop."]}, {"charge": "−1", "start": {"hydrogen_is": "H on metal", "hydrogen": [{"nearest_O_Å": 2.335, "its_metals": "Zn at 1.71 Å (5 O), Zn at 1.72 Å (4 O)", "Bader_charge_e": -0.45}]}, "search": "22 relaxations at neighbouring places, 16 NEBs and 19 saddles", "ionising": "It can give electrons to the conduction band, as it becomes a hydroxyl. In r²SCAN the lowest such way found has its top 0.64 eV over the start. That is only an upper bound, and has no rate, since the band lies well over its true edge at this k-point.", "hops": [{"hop": "H moves among the metals", "saddles_on_the_way": 1, "H_moves_Å": [2.36], "film's_change": {"furthest_move": "O by 1.71 Å", "move_over_0.5_Å": "1 O and 2 Zn", "bonds_broken": "5 Zn–O", "bonds_made": "5 Zn–O"}, "saddle": {"its_unstable_mode_moves_most": "H", "hydrogen": [{"nearest_O_Å": 2.446, "its_metals": "Zn at 1.63 Å (3 O), Zn at 1.91 Å (4 O), Zn at 2.02 Å (5 O)", "Bader_charge_e": -0.43}], "atoms_within_3.5_Å_of_the_moving_H_xyz": "H 0.00 0.00 0.00; Zn 1.15 0.39 -1.08; Zn -0.32 -1.71 0.78; Zn -1.57 0.93 0.88; O 1.36 -0.96 1.79; O -2.24 0.40 -0.95; O 2.20 1.37 0.42; O -0.32 -2.38 -1.18; O -2.05 -1.01 1.45; Zn -1.82 -1.26 -1.80; O 0.14 1.11 -2.64; O -0.65 1.06 2.78; O -1.30 2.82 0.24; Zn 2.94 -1.00 0.61; Zn -1.58 1.89 -2.02; In 1.39 1.42 2.50; O 2.90 -0.43 -1.53; Zn 1.43 -2.99 -0.86", "imaginary_wavenumber_cm⁻¹": 70}, "end": {"hydrogen_is": "H on metal", "hydrogen": [{"nearest_O_Å": 2.525, "its_metals": "Zn at 1.79 Å (4 O), Zn at 1.79 Å (3 O), Zn at 1.83 Å (3 O)", "Bader_charge_e": -0.44}]}, "end_over_the_start_eV": {"r²SCAN": 0.15, "HSE06": 0.14, "DD-PBE0": 0.14, "HISS": 0.05, "HSE06, relaxed": 0.14}, "barrier_eV": {"r²SCAN": 0.61, "HSE06": 0.64, "DD-PBE0": 0.64, "HISS": 0.67, "HSE06, relaxed": 0.65}, "barrier's_range_across_methods": {"eV": 0.06, "percent_of_their_mean": 9}, "zero-point_change_eV": -0.01, "rates": {"100 °C": {"prefactor_THz": 2.7, "log10_of_the_rate_per_second": {"r²SCAN": 4.2, "HSE06": 3.8, "DD-PBE0": 3.8, "HISS": 3.4, "HSE06, relaxed": 3.6}, "range_in_decades": 0.8, "H's_rate_over_D's": 1.0}, "250 °C": {"prefactor_THz": 2.7, "log10_of_the_rate_per_second": {"r²SCAN": 6.6, "HSE06": 6.3, "DD-PBE0": 6.2, "HISS": 6.0, "HSE06, relaxed": 6.2}, "range_in_decades": 0.6, "H's_rate_over_D's": 1.0}, "400 °C": {"prefactor_THz": 2.7, "log10_of_the_rate_per_second": {"r²SCAN": 7.9, "HSE06": 7.6, "DD-PBE0": 7.6, "HISS": 7.4, "HSE06, relaxed": 7.6}, "range_in_decades": 0.5, "H's_rate_over_D's": 1.0}}}, {"hop": "H moves among the metals", "saddles_on_the_way": 3, "H_moves_Å": [6.01], "film's_change": {"furthest_move": "Zn by 0.69 Å", "move_over_0.5_Å": "1 Zn", "bonds_broken": "1 Zn–O", "bonds_made": "1 Zn–O"}, "saddle": {"its_unstable_mode_moves_most": "H", "hydrogen": [{"nearest_O_Å": 2.182, "its_metals": "Zn at 1.63 Å (4 O), Zn at 1.64 Å (4 O), In at 2.44 Å (5 O)", "Bader_charge_e": -0.38}], "atoms_within_3.5_Å_of_the_moving_H_xyz": "H 0.00 0.00 0.00; Zn 1.22 -0.79 -0.75; Zn -0.24 0.68 1.47; O -1.46 1.62 -0.09; O -0.31 -0.82 -2.14; In -0.68 1.27 -1.96; O 0.79 -2.28 0.46; O 1.70 0.29 1.76; O 1.39 1.40 -1.82; O -0.92 -1.04 2.36; Zn -1.08 -2.40 0.98; Zn 1.16 -1.52 2.32; Zn 2.09 2.61 -0.54; Zn -3.30 0.93 0.07", "imaginary_wavenumber_cm⁻¹": 114}, "end": {"hydrogen_is": "H on metal", "hydrogen": [{"nearest_O_Å": 2.413, "its_metals": "Zn at 1.64 Å (4 O), In at 1.92 Å (5 O), In at 2.23 Å (5 O)", "Bader_charge_e": -0.47}]}, "end_over_the_start_eV": {"r²SCAN": -0.12, "HSE06": -0.19, "DD-PBE0": -0.19, "HISS": -0.27, "HSE06, relaxed": -0.17}, "barrier_eV": {"r²SCAN": 0.89, "HSE06": 0.96, "DD-PBE0": 0.96, "HISS": 0.98, "HSE06, relaxed": 0.95}, "barrier's_range_across_methods": {"eV": 0.09, "percent_of_their_mean": 10}, "zero-point_change_eV": 0.03, "rates": {"100 °C": {"prefactor_THz": 0.51, "log10_of_the_rate_per_second": {"HSE06": -1.2, "DD-PBE0": -1.3, "HISS": -1.5, "HSE06, relaxed": -1.1}, "range_in_decades": 0.4, "H's_rate_over_D's": 0.9}, "250 °C": {"prefactor_THz": 0.65, "log10_of_the_rate_per_second": {"HSE06": 2.6, "DD-PBE0": 2.5, "HISS": 2.4, "HSE06, relaxed": 2.6}, "range_in_decades": 0.3, "H's_rate_over_D's": 1.0}, "400 °C": {"prefactor_THz": 0.73, "log10_of_the_rate_per_second": {"HSE06": 4.7, "DD-PBE0": 4.6, "HISS": 4.5, "HSE06, relaxed": 4.7}, "range_in_decades": 0.2, "H's_rate_over_D's": 1.0}}, "notes": ["At the saddle, in r²SCAN, the highest filled level lies over the conduction edge or within 0.3 eV of it, so in a larger cell the band may take its electrons."]}]}], "note_on_the_runs": "A run of rough relaxations has up to four, with the time of all and the steps of the longest.", "run_times": ["rough r²SCAN relaxations of a search, in our DFT code, 18 runs (154 atoms): 71 to 423 s each on 8 vCPUs (AMD EPYC).", "rough r²SCAN bands, with their saddles and descents, in our DFT code, 79 runs (154 atoms): 93 to 2,104 s each on 8 vCPUs (AMD EPYC, Intel Xeon).", "r²SCAN saddle search and single point, in our DFT code, 6 runs (154 atoms): 174 to 502 s each on 8 vCPUs (AMD EPYC, Intel Xeon).", "single points in HSE06, DD-PBE0, HISS, with the search for lower states, in our DFT code, 8 runs (154 atoms): 33 to 100 s each on one H200.", "HSE06 saddle search and single point, in our DFT code, 4 runs (154 atoms): 21 to 27 s each on one H200.", "r²SCAN relaxation and single point, in our DFT code, 5 runs (154 atoms): 118 to 371 s each on 8 vCPUs (AMD EPYC, Intel Xeon).", "HSE06 relaxation and single point, in our DFT code, 4 runs (154 atoms): 17 to 26 s each on one H200.", "the whole cell's rough r²SCAN force constants, by finite differences, in our DFT code, 6 runs (154 atoms): 129 to 146 s each on one H200.", "single points in HSE06, DD-PBE0, HISS, with the search for lower states, in our DFT code, 2 runs (154 atoms): 45 to 75 s each on one H100.", "HSE06 saddle search and single point, in our DFT code (154 atoms): 40 s on one H100.", "HSE06 relaxation and single point, in our DFT code (154 atoms): 21 s on one H100.", "the whole cell's rough r²SCAN force constants, by finite differences, in our DFT code, 3 runs (154 atoms): 160 to 178 s each on one H100.", "single points in r²SCAN, HSE06, DD-PBE0, HISS, with the search for lower states, in our DFT code, 5 runs (154 atoms): 37 to 69 s each on one H100."]}